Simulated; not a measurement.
{"film": "amorphous In–Ga oxide (In:Ga = 3:1)", "defect": "one added H", "method": "Plane-wave PAW DFT in VASP 6.6.1, with the potentials In_d, Ga_d_GW, Zn, O and H, at 450 eV, in a periodic amorphous cell of about 72 metal atoms, made self-consistent at the one k-point (¼, ¼, ¼). Each run begins with a rough one in PBEsol, which in a charged cell gives a BRMIX warning, as it starts from neutral atoms. Every run is a single point at a structure that r²SCAN relaxed in our DFT code, in a cell that a learned potential had quenched. A defect's structure is a minimum from a search about one site. It needn't be the lowest there, nor its charge the stable one. The cell has one defect for about 100 O, and a uniform background cancels any charge. Its O are matched to the perfect film's by the least movement, which also names any vacant site, and a distance from the defect is from the nearest of that site and its H. r²SCAN and LAK are meta-GGAs, and HSE06 is a screened hybrid. A quadrupole coupling, as NMR sees it, is C_Q = eQV_zz/h, where V_zz is the largest principal value in size of the electric field gradient at the nucleus, with the atoms at rest and no spin. η is that tensor's asymmetry, from 0 to 1, and near 1 the sign of C_Q means little. Q is 2.85783 for ²H, −25.58 for ¹⁷O, 772 for ¹¹⁵In, 107 for ⁷¹Ga and 122 for ⁶⁷Zn, in mb (Pyykkö, Mol. Phys. 116, 1328, 2018), the last good to 8%. The cores are frozen, so their polarisation is left out. The atoms described are any H, any hydroxyl's O, the nearest metal to any H on metal and, where electrons are trapped, the nearby metal or pair of metals whose spheres gain most s electrons in r²SCAN. Beside an H, those must also match the metals that hold the electrons in our DFT code. If that leaves no O or no metal, the most changed one is added, which is that within 4 Å whose 1s level the defect moves most, up or down. In, Ga and Zn count as bonded to O within 2.65, 2.35 and 2.5 Å, and to H within 2.45, 2.2 and 2.25, and H to O within 1.3.", "film's_making": "The film is modelled by 8 cubic, periodic and stoichiometric cells of 180 atoms, with no surface and no hydrogen of their own. A learned potential cooled each from a melt, at 10 K/ps from 1,900 to 700 K, at no pressure. r²SCAN relaxed the cells to zero pressure, though a cube keeps a shear stress of about 1 GPa, and aged them: it put a vacancy (neutral, and +2) or a proton at each O, or a hydride beside each metal atom, relaxed, undid that and relaxed again, and kept any form that was over 0.04 eV lower with no O–O or metal–metal bond. A wider search can still find lower ones. A sputtered or ALD film isn't made so, and its structure may differ.", "known_errors": "Against PySCF's r²SCAN with all electrons in 11 small molecules, the gradients at In, Ga and Zn were on average 10 to 12% too small with the usual potentials, and 2 to 4% with semicore ones, which free the next s and p shells. With either they were about 4% too small at O, and 3% too large at H. In four cells of amorphous InGaZnO₄, semicore potentials raised In's by 10%, Ga's by 9% and Zn's by 4%. No value here is corrected for that. In five defects' cells with the usual potentials, a cutoff of 600 eV or four k-points moved an element's in r²SCAN by under 1% on average. No larger cell was tried, and no second code has repeated a film.", "lab_check": "Against seven measured couplings of Zn, Ga and O in crystalline oxides and hydroxides, r²SCAN's median miss was 20%, which misses our bar of 15%, LAK's 20% and HSE06's 18%. r²SCAN's were 20 to 26% too small at three Ga, 43% at the one Zn, and up to 17% too large at three O. With semicore potentials, which we tried afterwards, its median miss was 18%. We found none at In or H, or in a film.", "series": "Quadrupole couplings: added H atoms in amorphous In–Ga oxide (In:Ga = 3:1)", "cell": {"name": "cell 6, site 169", "atoms_with_no_defect": "In54 Ga18 O108", "side_Å": 13.28, "film's_density_g/cm³": 6.51}, "charge": "−1", "hydrogen_is": "H on metal", "atoms_within_4_Å_of_the_defect_or_described_below,_by_their_numbers_in_this_cell,_xyz_in_Å": "H 180: 0.00 0.00 0.00; In 7: 1.33 -1.28 0.00; In 24: -0.95 1.24 -1.34; O 161: -2.39 0.34 0.33; O 89: -1.32 -0.65 -2.32; In 51: -2.16 -1.63 -0.55; O 111: 0.93 2.21 -1.44; O 155: 0.15 1.66 2.26; O 167: 1.71 -0.63 -2.14; O 169: 2.64 0.35 0.91; In 10: -1.49 0.35 2.41; O 165: -0.46 -2.81 -0.27; O 141: 1.22 -2.21 1.92; O 98: -1.75 -1.73 2.24; In 12: 2.82 1.15 -1.68; In 1: 2.13 1.33 2.73; O 78: 2.99 -2.46 -0.56; In 27: 0.34 -0.89 -3.87", "about_this_form": ["This form came from a search for H on metal, which usually isn't the lowest at this charge: in r²SCAN a hydroxyl beside a metal–metal bond is often lower."], "nuclei": [{"nucleus": "²H of atom 180", "is": "an H on metal", "neighbours_(and_how_many_O_each_metal_has)": "In at 1.84 Å (5 O), In at 2.06 Å (5 O); nearest O at 2.44 and 2.75 Å", "C_Q_MHz": {"r²SCAN": 0.053, "LAK": 0.055, "HSE06": 0.055}, "η": {"r²SCAN": 0.19, "LAK": 0.2, "HSE06": 0.2}}, {"nucleus": "¹⁷O of atom 161", "is": "the most changed O within 4 Å", "neighbours_(and_how_many_O_each_metal_has)": "In at 2.17 Å (5 O), In at 2.27 Å (5 O), In at 2.28 Å (6 O), In at 2.39 Å (5 O)", "from_the_defect_Å": 2.44, "in_the_perfect_film": "In at 2.17 Å (6 O), In at 2.22 Å (5 O), In at 2.23 Å (5 O), In at 2.31 Å (6 O)", "moved_from_there_Å": 1.62, "in_the_perfect_film_in_r²SCAN": {"C_Q_MHz": -1.75, "η": 0.73}, "C_Q_MHz": {"r²SCAN": 2.43, "LAK": 2.32, "HSE06": 2.52}, "η": {"r²SCAN": 0.76, "LAK": 0.75, "HSE06": 0.78}}, {"nucleus": "¹¹⁵In of atom 7", "is": "the nearest metal to an H on metal", "neighbours": "O at 2.11, 2.14, 2.27, 2.28 and 2.37 Å; H at 1.84 Å; nearest metal Ga at 3.30 Å", "from_the_defect_Å": 1.84, "in_the_perfect_film": "O at 2.13, 2.17, 2.17, 2.28, 2.31 and 2.33 Å; nearest metal Ga at 3.28 Å", "moved_from_there_Å": 0.18, "in_the_perfect_film_in_r²SCAN": {"C_Q_MHz": -170, "η": 0.79}, "C_Q_MHz": {"r²SCAN": 241, "LAK": 239, "HSE06": 251}, "η": {"r²SCAN": 0.89, "LAK": 0.92, "HSE06": 0.87}}], "other_atoms_within_4_Å": {"columns": "the atom (and its neighbours), its distance from the defect in Å, C_Q in MHz in the perfect film in r²SCAN, the same here in r²SCAN, LAK and HSE06, and η here in r²SCAN", "rows": ["In 24 (5 O and 1 H, was 6 O) 2.06 -175 158 157 169 0.39", "O 89 (In4) 2.74 2.98 3.21 2.99 3.45 0.54", "In 51 (5 O) 2.76 -258 -220 -218 -229 0.59", "O 111 (In3) 2.80 4.60 5.36 4.92 5.68 0.51", "O 155 (In3) 2.81 4.76 5.60 5.26 5.84 0.42", "O 167 (In4) 2.81 3.39 2.47 2.34 -2.52 0.95", "O 169 (In3) 2.82 -3.24 3.14 2.87 3.34 0.84", "In 10 (5 O) 2.85 203 178 178 188 0.64", "O 165 (In4) 2.86 1.55 1.82 1.70 1.96 0.18", "O 141 (In2Ga) 3.17 4.39 4.91 4.48 5.21 0.63", "O 98 (In3) 3.33 4.44 4.83 4.51 5.06 0.66", "In 12 (5 O) 3.48 258 264 261 276 0.06", "In 1 (5 O) 3.71 -97 -115 -113 -120 0.38", "O 78 (In2Ga) 3.91 6.24 5.49 5.09 5.76 0.11", "In 27 (6 O) 3.98 171 183 182 192 0.55"]}, "run_times": ["r²SCAN ground state, with core levels and field gradients, in VASP, 2 runs (180 to 181 atoms): 455 to 853 s each on 16 vCPUs (AMD EPYC).", "LAK ground state, with core levels and field gradients, in VASP (181 atoms): 1,113 s on 16 vCPUs (AMD EPYC).", "HSE06 ground state, with core levels and field gradients, in VASP (181 atoms): 3,685 s on 16 vCPUs (AMD EPYC)."]}